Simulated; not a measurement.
{"formula": "Sc4O3N", "space_group": "Pm-3m", "property": "orbital make-up of the electronic states", "method": {"name": "r²SCAN, with Löwdin's projections of the states", "program": "our DFT code", "known_error": "In our tests on 61 crystals, our DFT code and VASP agreed within 0.05 eV on a centre and 1 point on a share nine times in ten, but another choice of orbitals often changes a share by 10 to 60% of itself, and typically moves a centre by 0.1 eV, or by 0.3 for an early metal's d and 0.7 for a metal's p."}, "notes": ["Our DFT code projects the states on free atoms' orbitals, made orthogonal by Löwdin's method, and our own script averages over energy, so counts and shares are approximate.", "A shell's centre is the mean energy of the middle 80% of its filled states, over all its element's atoms, and its marks are the means around their 10% and 90% points. Its count includes its share of the bonds, so a formally empty shell has one too.", "What a shell has below the lowest energy that is counted, as in the 2s bands of N, O and F, is left out, so its count can be short.", "Energies are from the Fermi level, and states are counted down to −12 eV. A shell may have gaps between its marks, so its centre is a mean and needn't be a level. Weight in a distant band can pull a mark far out, and the centre too.", "Densities of states are of both spins, and are converged to about 5%, except beside narrow peaks and in dips. Those at the Fermi level are averaged over about 0.1 eV, so beside a steep edge they take in its tail.", "The rest of the states lies in shells that aren't named, such as most elements' outer s, or in no orbital, as between the atoms. Most metals' empty p shells aren't projected on, so their neighbours' counts and shares take in part of that weight.", "The d shell of Sc is wide enough to take in part of the neighbours' states, so its weight in the filled states and at the Fermi level can be too high."], "structure": {"cell": {"a": 4.453}, "sites": [["Sc", "1a", 0, 0, 0], ["Sc", "3c", 0, 0.5, 0.5], ["O", "3d", 0.5, 0, 0], ["N", "1b", 0.5, 0.5, 0.5]], "relaxed_in": "r²SCAN", "starting_structure": "a calculated one from the Alexandria database"}, "values": {"filled_shells": {"Sc 3d": {"electrons_per_atom": 1.6, "centre_eV": -4.18, "lower_mark_eV": -8.0, "upper_mark_eV": -0.3}, "O 2p": {"electrons_per_atom": 5.0, "centre_eV": -7.32, "lower_mark_eV": -8.3, "upper_mark_eV": -6.4}, "N 2p": {"electrons_per_atom": 4.3, "centre_eV": -4.87, "lower_mark_eV": -5.9, "upper_mark_eV": -4.0}}, "states_at_the_fermi_level_per_eV_per_atom": 0.33, "mean_states_per_eV_per_atom_in_ranges_from_the_fermi_level": {"−1.5 to 0 eV": 0.21, "−0.3 to 0 eV": 0.3, "0 to 0.3 eV": 0.38, "0 to 1.5 eV": 0.49}, "shares_at_the_fermi_level_percent": {"Sc 3d": 89, "O 2p": 6, "N 2p": 2, "the rest": 2}, "states_at_the_fermi_level_per_eV_per_atom_of_its_element": {"Sc 3d": 0.58, "O 2p": 0.056, "N 2p": 0.065}}, "ground_state": {"method": "r²SCAN", "program": "our DFT code", "energy_above_hull_meV_per_atom": 46, "magnetic_order": "none"}, "notes_on_the_results": {"notes": ["Within 1.5 eV of the Fermi level the density of states, per eV and atom and averaged over about 0.1 eV, is highest (0.72) at the upper end of that range. Within 1.5 eV of the Fermi level it is lowest (0.12) at the lower end of that range."]}, "run_times": {"this_property": ["Our DFT code, r²SCAN single point with density of states (8 atoms, 8×8×8 k-mesh, 15×15×15 k-mesh for the density of states): 14 s on 4 vCPUs (AMD EPYC)."]}}